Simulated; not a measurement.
{"title": "Be dissolved in PtAl₂", "series": ["Be in intermetallic compounds, on a host atom's site", "Guests in PtAl₂, on the Al site", "Guests in PtAl₂, on the Pt site"], "method": "Plane-wave PAW DFT in our DFT code, in a neutral periodic cell of the ideal crystal, of fixed size, at 0 K, with no zero-point energy or spin–orbit coupling. The learned potential PET-OMat-S 1.0 proposed starting structures, and gives none of the values. r²SCAN relaxed them with quicker settings: a 2×2×2 k-mesh, a smearing of 0.2 eV, coarser grids, larger cores for a host's late metals, and plane waves that fade out around 390 eV. r²SCAN's energies are single points at those structures, on a 6×6×6 mesh (interpolated from a coarser one) with that cutoff at 570 eV and a search for lower electronic and magnetic states, and are extrapolated from a smearing of 0.1 eV to none. PBEsol, RPBE and optB86b-vdW gave single points on the coarse mesh, with spin only where r²SCAN has moments and with those structures stretched to each one's own lattice, and take r²SCAN's correction for the mesh.", "definitions": "A solution energy is that of putting one guest atom in the crystal, and is positive where that costs energy. The guest comes from hexagonal close-packed Be. A removed host atom goes to a reservoir at either of two limits. Each is where the host meets that pure element (face-centred cubic Pt; face-centred cubic Al) or, if that comes first, where the other element's vacancies cost nothing. Each method has its own limits, which are named as in r²SCAN. These are outer bounds, which ignore antisites, the host's other compounds and any that the guest would form. A relaxation volume is by how much the defect would swell a free crystal, from the cell's pressure. The strain energy is roughly what that swelling would take off the solution energy, and hasn't been taken off. A route's highest saddle includes the making of any vacancy, and so is its activation energy in equilibrium, along its easiest direction. Routes and sites that aren't listed aren't compared, and may be lower.", "known_errors": "These solution energies haven't been checked against measurements. In compounds, activation energies were on average 51% off the measured ones, and 9 of 10 were too high. That misses our mark for the values. In tests, a final mesh 1.6 times as dense moved 9 solution energies by 0.03 eV on average (0.9% of their size, and 0.06 eV at most). Cells of twice the size moved 15 solution energies by 0.05 eV on average (1.4% of their size, and 0.19 eV at most). VASP in our DFT code's place moved 9 solution energies by 0.01 eV on average (0.3% of their size, and 0.03 eV at most).", "host": {"name": "PtAl₂", "structure": "fluorite", "space_group": "Fm-3m (225)", "r²SCAN lattice constants, Å": [5.906, 5.906, 5.906], "r²SCAN bulk modulus, GPa": 141, "supercell": "96 sites, at least 11.81 Å from their images", "formation energy, eV per atom": {"r²SCAN": -0.97, "PBEsol": -0.87, "RPBE": -0.88, "optB86b-vdW": -0.88}, "r²SCAN mean Bader charges, e": {"Pt": -4.03, "Al": 2.02}, "r²SCAN chemical potentials, in eV from the pure elements'": {"Pt-rich": {"Pt": 0.0, "Al": -1.45}, "Al-rich": {"Pt": -2.9, "Al": 0.0}}}, "sites": {"on the Pt site": {"solution energy, eV": {"against pure Pt": {"r²SCAN": 2.9, "PBEsol": 2.71, "RPBE": 2.67, "optB86b-vdW": 2.66}, "Pt-rich": {"r²SCAN": 2.9, "PBEsol": 2.71, "RPBE": 2.67, "optB86b-vdW": 2.66}, "Al-rich": {"r²SCAN": 0.0, "PBEsol": 0.11, "RPBE": 0.03, "optB86b-vdW": 0.01}}, "agreement": "r²SCAN, PBEsol, RPBE and optB86b-vdW put its value against pure Pt from 2.66 to 2.90 eV, a spread of 8% of r²SCAN's value.", "in r²SCAN": {"guest's nearest atoms' distances, Å": {"Al": [2.48, 2.48, 2.48, 2.48, 2.48, 2.48, 2.48, 2.48]}, "guest's moment, μB": 0.0, "relaxation volume, Å³": -6.6, "those distances in the perfect crystal, Å": {"Al": [2.56, 2.56, 2.56, 2.56, 2.56, 2.56, 2.56, 2.56]}, "guest's distance from the site, Å": 0.0, "largest move of a host atom, Å": 0.08, "strain energy of the fixed cell, eV": 0.01, "atoms around the guest (x y z from it, Å)": "Al 1.43 -1.43 -1.43; Al -1.43 1.43 1.43; Al -1.43 -1.43 1.43; Al -1.43 -1.43 -1.43; Al 1.43 1.43 -1.43; Al 1.43 1.43 1.43; Al -1.43 1.43 -1.43; Al 1.43 -1.43 1.43"}}, "on the Al site": {"solution energy, eV": {"against pure Al": {"r²SCAN": 1.29, "PBEsol": 1.22, "RPBE": 1.16, "optB86b-vdW": 1.18}, "Pt-rich": {"r²SCAN": -0.16, "PBEsol": -0.07, "RPBE": -0.16, "optB86b-vdW": -0.14}, "Al-rich": {"r²SCAN": 1.29, "PBEsol": 1.22, "RPBE": 1.16, "optB86b-vdW": 1.18}}, "agreement": "r²SCAN, PBEsol, RPBE and optB86b-vdW put its value against pure Al from 1.16 to 1.29 eV, a spread of 10% of r²SCAN's value.", "in r²SCAN": {"guest's nearest atoms' distances, Å": {"Pt": [2.5, 2.5, 2.5, 2.51], "Al": [2.92, 2.92, 2.92, 2.93, 2.93, 2.93]}, "guest's Bader charge, e": 1.5, "guest's Bader volume, Å³": 3.4, "guest's moment, μB": 0.0, "relaxation volume, Å³": -5.6, "those distances in the perfect crystal, Å": {"Pt": [2.56, 2.56, 2.56, 2.56], "Al": [2.95, 2.95, 2.95, 2.95, 2.95, 2.95]}, "guest's distance from the site, Å": 0.0, "largest move of a host atom, Å": 0.06, "strain energy of the fixed cell, eV": 0.01, "atoms around the guest (x y z from it, Å)": "Pt -1.44 1.45 -1.44; Pt 1.45 -1.44 -1.44; Pt -1.44 -1.44 1.45; Pt 1.45 1.45 1.45; Al 0.00 0.00 -2.92; Al -2.92 0.00 0.00; Al 0.00 -2.92 0.00; Al 0.00 2.93 0.00; Al 2.93 0.00 0.00; Al 0.00 0.00 2.93"}}}, "compared": {"Pt-rich": {"lowest of these sites": {"r²SCAN": "Al site", "PBEsol": "Al site", "RPBE": "Al site", "optB86b-vdW": "Al site"}, "each route's highest saddle over the guest on its lowest site, eV": {"by Al vacancies": {"r²SCAN": 1.95, "PBEsol": 2.07, "RPBE": 1.62, "optB86b-vdW": 1.94}}}, "Al-rich": {"lowest of these sites": {"r²SCAN": "Pt site", "PBEsol": "Pt site", "RPBE": "Pt site", "optB86b-vdW": "Pt site"}, "each route's highest saddle over the guest on its lowest site, eV": {"by Al vacancies": {"r²SCAN": 4.69, "PBEsol": 4.48, "RPBE": 4.07, "optB86b-vdW": 4.44}}}}, "run_times": ["r²SCAN relaxation of the perfect supercell, in our DFT code (96 atoms): 54 s on 16 vCPUs (Intel Xeon).", "r²SCAN single points at the full cutoff, on the fine mesh with a search for lower electronic states, and on the coarse mesh, in our DFT code, 3 runs (96 atoms): 28 to 33 s each on one H100.", "single points in PBEsol, RPBE, optB86b-vdW, in our DFT code, 3 runs (96 atoms): 9 to 12 s each on one H100.", "relaxations of a reference crystal or molecule in each functional, in our DFT code, 8 runs (1 to 3 atoms): 6 to 21 s each on 8 vCPUs (AMD EPYC).", "a search for single sites' forms with the learned potential PET-OMat-S 1.0, which only proposes structures, 2 runs (96 atoms): 35 to 39 s each on 4 vCPUs (AMD EPYC, Intel Xeon).", "r²SCAN relaxations of one site, in our DFT code, 2 runs (96 atoms): 40 to 47 s each on 8 vCPUs (AMD EPYC 9755)."]}